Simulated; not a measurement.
{"formula": "CaIrAlSi2", "space_group": "I-4m2", "property": "electric field gradients and quadrupole couplings", "method": {"name": "r²SCAN", "program": "dft", "known_error": "These runs use's own PAW data, which differ from the ground state's."}, "notes": ["The gradients are for atoms at rest. Vzz is the tensor's principal value of largest size. A coupling is the size of eQVzz/h, for the isotope's tabulated quadrupole moment Q (Stone, IAEA, INDC(NDS)-0833, 2021).", "Spin–orbit coupling is left out, which can move the gradients at and beside Ir. In our tests it moved some heavy elements' by next to nothing, and Bi's in Bi₂Se₃ by over half."], "caution": "Some of these results are doubtful; see the notes after them.", "structure": {"cell": {"a": 3.977, "c": 10.646}, "sites": [["Ca", "2a", 0, 0, 0], ["Ir", "2c", 0, 0.5, 0.25], ["Al", "2d", 0, 0.5, 0.75], ["Si", "4e", 0, 0, 0.3871]], "relaxed_in": "r²SCAN", "starting_structure": "a calculated one from the Alexandria database"}, "values": {"sites": {"Ca": {"Vzz_1e21_V_per_m2": -0.33, "asymmetry": 0.0, "isotope": "43Ca", "quadrupole_coupling_size_MHz": 0.324, "highest_NQR_line_MHz": 0.069}, "Ir": {"Vzz_1e21_V_per_m2": -5.82, "asymmetry": 0.0, "Vzz_axis": "along c", "isotope": "191Ir", "quadrupole_coupling_size_MHz": 115, "highest_NQR_line_MHz": 57.4}, "Al": {"Vzz_1e21_V_per_m2": 0.0}, "Si": {"Vzz_1e21_V_per_m2": 1.23, "asymmetry": 0.56}}}, "ground_state": {"method": "r²SCAN", "program": "dft", "energy_above_hull_meV_per_atom": 30, "magnetic_order": "none"}, "notes_on_the_results": {"notes": ["By Löwdin's projections in the DFT code, Ir's d orbitals hold 8.19 electrons, and dxy + dx²−y² − (dxz + dyz)/2 − dz² is +0.11, with z along the axis of Vzz. These counts move charge from anions to cations, so they compare only between sites with like neighbours, and to about 0.03 electron. A positive imbalance makes Vzz more positive, but uneven p orbitals, which aren't counted, often outweigh it.", "At Al, Vzz is under 0.005 in size, and is counted as zero.", "The gradient at Ir is less sure than the known error says.", "At Ca and Si, a coarser mesh of k-points may change the gradient by up to a quarter, or by 0.04 × 10²¹ V/m² where it is small."]}, "run_times": {"this_property": ["r²SCAN single point with electric field gradients (5 atoms, 5,400 k-points): 31 s on 4 vCPUs (Intel Xeon).", "r²SCAN single point with electric field gradients on a coarser k-mesh as a check (5 atoms, 2,304 k-points): 14 s on 4 vCPUs (Intel Xeon).", "r²SCAN single point (5 atoms, 1,125 k-points): 12 s on 4 vCPUs (AMD EPYC).", "Together these used 3.8 vCPU-minutes."]}}